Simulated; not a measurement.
{"formula": "Li2BeSiS4", "space_group": "I-4", "property": "lattice thermal conductivity", "of": {"temperature_K": 300}, "method": {"name": "the phonons' Boltzmann equation with three-phonon, four-phonon and isotope scattering, and wave-like tunnelling between branches, on forces from r²SCAN", "program": "The DFT code, phono3py 4.13 and FourPhonon 1.3, with our own scripts for the force constants", "known_error": "In our test of r²SCAN near 300 K on 44 crystals that are bonded in three dimensions, it lay typically 13% above single crystals' measured values and 50% above polycrystals', and one in ten was off by a factor of 2."}, "notes": ["The conductivity is a mean over directions, for the perfect lattice as it is at 0 K, whether or not that survives to this temperature.", "The force constants were fitted to the forces in 178 randomly displaced supercells, with Born charges found by perturbation theory with r²SCAN.", "The strongest bonds set the cubic forces' share, which says little of a loosely held atom.", "The carriers' medians are weighted by the heat that each mode carries, and that of the free path needn't be the product of the other two. These medians follow whichever modes still carry the heat, so more scattering can raise them.", "Branches are counted from the lowest at each wavevector.", "The phonons' mesh has 1,210 wavevectors, and a listed mode's share of the heat is that of all its equivalent wavevectors together. The modes nearest Γ also stand for the longer waves that the mesh misses, so their shares, and those of the lowest frequencies, depend on the mesh.", "Tunnelling between branches is in the conductivity, and is left out of the shares of the heat and of the medians.", "The grains' walls are taken to scatter every phonon. The values by axis within one grain include tunnelling.", "The crystal is taken as perfectly ordered, and any mixing of its elements on one kind of site, as in a solid solution, would usually lower the conductivity, and greatly if their masses differ widely.", "Wavevectors q are in the reciprocal axes of the conventional cell.", "The remaining notes are on the crystal's structure and ground state.", "The gap in r²SCAN is typically 20 to 30% too narrow, by our tests."], "structure": {"cell": {"a": 5.488, "c": 9.454}, "sites": [["Li", "2a", 0, 0, 0], ["Li", "2c", 0, 0.5, 0.25], ["Be", "2b", 0, 0, 0.5], ["Si", "2d", 0, 0.5, 0.75], ["S", "8g", 0.2033, 0.2516, 0.6226]], "relaxed_in": "r²SCAN", "starting_structure": "a calculated one from the Alexandria database"}, "values": {"conductivity_W_per_m_K": 16, "conductivity_by_axis_W_per_m_K": {"a": 15, "b": 15, "c": 17}, "isotopically_pure_conductivity_W_per_m_K": 16, "conductivity_in_100_nm_grains_W_per_m_K": 8.4, "conductivity_by_axis_within_one_100_nm_grain_W_per_m_K": {"a": 8.2, "b": 8.2, "c": 8.7}, "frequency_below_which_heat_is_carried_in_100_nm_grains_cm-1": {"50%": 95, "90%": 202}, "percent_of_heat_by_the_lowest_three_branches_in_100_nm_grains": 71, "lattice_thermal_diffusivity_mm2_per_s": 8.4, "isochoric_heat_capacity_MJ_per_m3_K": 1.87, "heat_carriers": {"median_free_path_nm": 81, "median_speed_km_per_s": 3.5, "median_lifetime_ps": 21, "percent_of_heat_capacity_that_carries_half_the_heat": 1.4}, "frequency_below_which_heat_is_carried_cm-1": {"50%": 74, "90%": 169}, "percent_of_heat_by_frequency_cm-1": {"0 to 25": 2, "25 to 50": 28, "50 to 75": 22, "75 to 100": 20, "100 to 125": 9, "125 to 150": 5, "150 to 175": 4, "175 to 200": 3, "200 to 225": 3, "over 225": 3}, "percent_of_heat_by_branch": {"1": 31, "2": 31, "3": 21, "4": 4, "5": 3, "6": 2, "7 to 24": 8}, "modes_that_carry_the_most_heat": [{"branch": 2, "at": "q = (1/11, 0, 0)", "equivalent_wavevectors": 4, "frequency_cm-1": 25, "speed_km_per_s": 4.4, "lifetime_ps": 220, "percent_of_heat": 4.3}, {"branch": 3, "at": "q = (1/11, 0, 1/5)", "equivalent_wavevectors": 8, "frequency_cm-1": 62, "speed_km_per_s": 6.7, "lifetime_ps": 38, "percent_of_heat": 3.5}, {"branch": 3, "at": "q = (1/11, 0, 0)", "equivalent_wavevectors": 4, "frequency_cm-1": 36, "speed_km_per_s": 6.4, "lifetime_ps": 56, "percent_of_heat": 2.3}, {"branch": 2, "at": "q = (1/11, 0, 1/5)", "equivalent_wavevectors": 8, "frequency_cm-1": 39, "speed_km_per_s": 4.2, "lifetime_ps": 62, "percent_of_heat": 2.2}, {"branch": 1, "at": "q = (1/11, 0, 0)", "equivalent_wavevectors": 4, "frequency_cm-1": 17, "speed_km_per_s": 3.3, "lifetime_ps": 210, "percent_of_heat": 2.2}, {"branch": 2, "at": "q = (1/11, 1/11, 1/5)", "equivalent_wavevectors": 8, "frequency_cm-1": 42, "speed_km_per_s": 3.9, "lifetime_ps": 69, "percent_of_heat": 1.9}, {"branch": 3, "at": "q = (0, 0, 1/5)", "equivalent_wavevectors": 2, "frequency_cm-1": 42, "speed_km_per_s": 5.8, "lifetime_ps": 72, "percent_of_heat": 1.7}, {"branch": 1, "at": "q = (1/11, 0, 1/5)", "equivalent_wavevectors": 8, "frequency_cm-1": 25, "speed_km_per_s": 2.9, "lifetime_ps": 94, "percent_of_heat": 1.7}], "heat_capacity_weighted_anharmonic_linewidth_percent_of_frequency": 0.91, "cubic_forces_at_classical_thermal_displacements_percent_of_harmonic": 17, "four_phonon_percent_of_heat_carrying_phonons_scattering": 8, "tunnelling_percent_of_conductivity": 1}, "ground_state": {"method": "r²SCAN", "program": "dft", "energy_above_hull_meV_per_atom": 0, "magnetic_order": "none"}, "notes_on_the_results": {"notes": ["The conductivity would be 9% higher without four-phonon scattering, and unchanged in the relaxation-time approximation.", "Our own correction for the longest sound waves, which phono3py's mesh samples poorly, gives 11% of the conductivity.", "By the fitted force constants, the lowest optical mode at Γ is 144 cm⁻¹, with 86% of its kinetic energy on S and 11% on Li; and the lowest mode of the waves that double the cell, at q = (1/2, 0, 1/2), is 80 cm⁻¹, with 74% of its kinetic energy on S and 14% on Si. A mode can be low because its atoms are heavy, so these shares needn't show which atom is held most loosely.", "A separate calculation of its harmonic spectrum, by frozen waves, found no imaginary mode at its own wavevectors."]}, "run_times": {"this_property": ["Drawing of randomly displaced supercells: 2 s on 4 vCPUs (AMD EPYC).", "r²SCAN single point, 52 runs: from 4 s to 20 s (both of those: 40 atoms, 12 k-points) on 16 vCPUs, summing to 8.3 min.", "r²SCAN single point, 130 runs: from 10 s (24 atoms, 12 k-points) to 42 s (40 atoms, 9 k-points) on 4 vCPUs (Intel Xeon), summing to 37 min.", "r²SCAN DFPT permittivity and Born charges with their ground state (8 atoms, 75 k-points, further k-points of its own for the field's response): 19 s on 4 vCPUs (Intel Xeon).", "phono3py and FourPhonon, phonon Boltzmann transport with three-phonon scattering and randomly sampled four-phonon processes, after a fit of force constants to given forces (8 atoms, 1,210 three-phonon q-points): 2.8 min on 16 vCPUs (AMD EPYC).", "Together these used 5.5 vCPU-hours."]}}